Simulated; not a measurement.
{"formula": "La6Ir3Pt", "space_group": "P2_1/m", "property": "electric field gradients and quadrupole couplings", "method": {"name": "r²SCAN", "program": "dft", "known_error": "These runs use's own PAW data, which differ from the ground state's."}, "notes": ["The gradients are for atoms at rest. Vzz is the tensor's principal value of largest size. A coupling is the size of eQVzz/h, for the isotope's tabulated quadrupole moment Q (Stone, IAEA, INDC(NDS)-0833, 2021). A site's number counts its element's sites in the structure's order.", "Spin–orbit coupling is left out, which can move the gradients at and beside Ir and Pt. In our tests it moved some heavy elements' by next to nothing, and Bi's in Bi₂Se₃ by over half.", "We haven't compared a gradient at Pt with measurement, so the known error doesn't cover it."], "caution": "Some of these results are doubtful; see the notes after them.", "structure": {"cell": {"a": 12.138, "b": 4.226, "c": 12.102, "beta": 109.9}, "sites": [["La", "2e", 0.0514, 0.25, 0.4011], ["La", "2e", 0.1028, 0.25, 0.9435], ["La", "2e", 0.3907, 0.25, 0.5503], ["La", "2e", 0.5691, 0.25, 0.9022], ["La", "2e", 0.7273, 0.25, 0.2389], ["La", "2e", 0.7686, 0.25, 0.7308], ["Ir", "2e", 0.0579, 0.25, 0.1695], ["Ir", "2e", 0.3399, 0.25, 0.9218], ["Ir", "2e", 0.7957, 0.25, 0.4946], ["Pt", "2e", 0.4395, 0.25, 0.3117]], "relaxed_in": "r²SCAN", "starting_structure": "a calculated one from the Alexandria database"}, "values": {"sites": {"La1": {"Vzz_1e21_V_per_m2": -1.2, "asymmetry": 0.97, "isotope": "139La", "quadrupole_coupling_size_MHz": 5.97, "highest_NQR_line_MHz": 1.15}, "La2": {"Vzz_1e21_V_per_m2": 3.7, "asymmetry": 0.33, "isotope": "139La", "quadrupole_coupling_size_MHz": 18.4, "highest_NQR_line_MHz": 3.91}, "La3": {"Vzz_1e21_V_per_m2": 7.82, "asymmetry": 0.29, "isotope": "139La", "quadrupole_coupling_size_MHz": 39.0, "highest_NQR_line_MHz": 8.27}, "La4": {"Vzz_1e21_V_per_m2": 8.82, "asymmetry": 0.21, "isotope": "139La", "quadrupole_coupling_size_MHz": 44.0, "highest_NQR_line_MHz": 9.38}, "La5": {"Vzz_1e21_V_per_m2": 6.01, "asymmetry": 0.35, "isotope": "139La", "quadrupole_coupling_size_MHz": 29.9, "highest_NQR_line_MHz": 6.33}, "La6": {"Vzz_1e21_V_per_m2": 9.54, "asymmetry": 0.03, "isotope": "139La", "quadrupole_coupling_size_MHz": 47.5, "highest_NQR_line_MHz": 10.2}, "Ir1": {"Vzz_1e21_V_per_m2": -10.7, "asymmetry": 0.5, "Vzz_axis": "along a", "isotope": "191Ir", "quadrupole_coupling_size_MHz": 211, "highest_NQR_line_MHz": 110}, "Ir2": {"Vzz_1e21_V_per_m2": 7.81, "asymmetry": 0.81, "Vzz_axis": "along b", "isotope": "191Ir", "quadrupole_coupling_size_MHz": 154, "highest_NQR_line_MHz": 85.0}, "Ir3": {"Vzz_1e21_V_per_m2": -21.8, "asymmetry": 0.26, "Vzz_axis": "at 76° to its shortest bond (to La)", "isotope": "191Ir", "quadrupole_coupling_size_MHz": 430, "highest_NQR_line_MHz": 218}, "Pt": {"Vzz_1e21_V_per_m2": -13.4, "asymmetry": 0.05}}}, "ground_state": {"method": "r²SCAN", "program": "dft", "energy_above_hull_meV_per_atom": null, "magnetic_order": "none"}, "notes_on_the_results": {"notes": ["By Löwdin's projections in the DFT code, Ir1's d orbitals hold 8.16 electrons, and dxy + dx²−y² − (dxz + dyz)/2 − dz² is −0.03, with z along the axis of Vzz; Ir2's d orbitals hold 8.12 electrons, and dxy + dx²−y² − (dxz + dyz)/2 − dz² is +0.01, with z along the axis of Vzz; Ir3's d orbitals hold 8.13 electrons, and dxy + dx²−y² − (dxz + dyz)/2 − dz² is −0.01, with z along the axis of Vzz. These counts move charge from anions to cations, so they compare only between sites with like neighbours, and to about 0.03 electron. A positive imbalance makes Vzz more positive, but uneven p orbitals, which aren't counted, often outweigh it.", "The gradient at Pt is what is left of large parts that cancel.", "The gradient at Ir1, Ir2 and Ir3 is less sure than the known error says.", "At La1, La2, La3, La4, La5, La6 and Pt, a coarser mesh of k-points may change the gradient by up to a quarter, or by 0.04 × 10²¹ V/m² where it is small.", "Where the asymmetry is near 1, Vzz's sign and axis say little.", "The remaining notes are on the crystal's structure and ground state.", "We don't give the energy above the hull, which is in doubt."]}, "run_times": {"this_property": ["r²SCAN single point with electric field gradients (20 atoms, 360 k-points): 4.2 min on 16 vCPUs (Intel Xeon).", "r²SCAN single point with electric field gradients on a coarser k-mesh as a check (20 atoms, 144 k-points): 62 s on 4 vCPUs (AMD EPYC).", "r²SCAN single point (20 atoms, 144 k-points): 61 s on 16 vCPUs (AMD EPYC).", "Together these used 87 vCPU-minutes."]}}